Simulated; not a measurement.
{"formula": "CuCr3O8", "space_group": "C2/m", "property": "effective masses", "method": {"name": "r²SCAN+U without spin–orbit coupling or phonons, as the bare bands' conductivity masses, averaged over each edge's carriers at 300 K", "program": "The DFT code and BoltzTraP2 26.3.1"}, "notes": ["A carrier's mass is the harmonic mean over directions.", "The distance to the next band is the least at one k-point, among the states within 0.1 eV of the edge.", "A density-of-states mass is that of one band with both spins which would hold as many carriers.", "The moments are held in their order, which a real crystal may have lost at 300 K. Another order, even of nearly the same energy, can halve or double a heavy mass.", "These masses can depend strongly on the U, and with the same U two codes differed by a quarter in one of our tests. Real carriers in such a crystal may hop as small polarons, which are left out.", "Coordinates of k are in the reciprocal axes of the conventional cell.", "The remaining notes are on the crystal's structure and ground state.", "r²SCAN binds monovalent Cu in oxides too weakly against divalent Cu and the metal, by about 0.1 eV for each Cu atom in our test against measurement. So it makes Cu₂O unstable against CuO and Cu, though the real one is stable.", "In our tests on oxides, the gap in r²SCAN with a U missed measured ones by 0.5 eV on average, and was about as often too wide as too narrow.", "r²SCAN+U can choose the wrong magnetic order, or give one to a crystal that really has none."], "caution": "Some of these results are doubtful; see the notes after them.", "structure": {"cell": {"a": 8.155, "b": 5.496, "c": 6.291, "beta": 92.81}, "sites": [["Cu", "2a", 0, 0, 0], ["Cr", "2c", 0, 0, 0.5], ["Cr", "4i", 0.3535, 0, 0.2625], ["O", "4i", 0.2377, 0, 0.0469], ["O", "4i", 0.2351, 0, 0.4656], ["O", "8j", 0.0294, 0.2446, 0.7308]], "relaxed_in": "r²SCAN+U (U = 1 eV on Cr)", "starting_structure": "a calculated one from the Alexandria database"}, "values": {"electron_mass_mₑ": 3.5, "electron_masses_by_direction_mₑ": {"at 5° from [10−1]": 2.4, "along b": 4.4, "at 9° from [101]": 5.0}, "electron_density_of_states_mass_mₑ": 4.9, "effective_density_of_conduction_states_at_300_K_per_cm3": 2.7e+20, "conduction_bottom_at": "near k = (0.85, 0.27, −0.02)", "distance_to_the_next_conduction_band_of_its_spin_eV": 0.07, "distance_to_the_conduction_bottom_of_the_other_spin_eV": 0.3, "hole_mass_mₑ": 2.5, "hole_masses_by_direction_mₑ": {"at 10° from the normal to the bc plane": 1.4, "along b": 2.6, "at 10° from c": 16}, "hole_density_of_states_mass_mₑ": 2.5, "effective_density_of_valence_states_at_300_K_per_cm3": 1e+20, "valence_top_at": "zone-boundary point k = (1, 0, 0)", "distance_to_the_next_valence_band_of_its_spin_eV": 0.2, "distance_to_the_valence_top_of_the_other_spin_eV": 0.43}, "ground_state": {"method": "r²SCAN+U", "program": "dft", "energy_above_hull_meV_per_atom": 35, "magnetic_order": "ferromagnetic"}, "notes_on_the_results": {"notes": ["HSE06 puts the conduction bottom at Γ, so the electrons' masses may differ from these.", "HSE06 puts the valence top near k = (0.79, 0, 0.41), so the holes' masses may differ from these.", "The real crystal may be a metal, without these band edges."], "on_the_method": {"known_error": "We have no test on magnets or on bands as narrow as its electrons', whose masses depend strongly on the functional and the U, and whose real carriers often hop as small polarons."}}, "run_times": {"this_property": ["r²SCAN+U single point with band energies, 6 runs (12 atoms, 320 k-points, spin-polarised): from 13 s (bands at 2 k-points) to 27 s (bands at 320 k-points) on 16 vCPUs (AMD EPYC), summing to 2.2 min.", "BoltzTraP2, band interpolation and Boltzmann transport (12 atoms, 7 bands, 641 irreducible k-points): 13 s on 4 vCPUs (AMD EPYC).", "Together these used 37 vCPU-minutes."]}}